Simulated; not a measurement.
{"fragment": "SiHCl2", "formula": "SiHCl2", "covered_by": "I*, 8 in the cell, or 5.9 a nm²", "face": "C54-TiSi₂(111)", "about": "Part of a network of reactions for the thermal atomic layer deposition of TiSi2 on itself. The slab was cut from the crystal at rev-vdW-DF2's lattice (a = 4.805, b = 8.267, c = 8.541 Å), and is 6.9 Å thick, with its lowest 42% of atoms held and Si outermost. In rev-vdW-DF2 it had the lowest surface energy of 26 endings of 9 low-index faces that aren't polar, each in its smallest cell, at chemical potentials midway between those of the film's equilibria with its two neighbouring solids. In rev-vdW-DF2's tests of this slab with Cl, CO and an adatom, a finer k-mesh than the energies' moved an energy of adsorption by up to 0.01 eV (1.1%), a wider cell (where the site was the same) by 0.006 eV (0.5%), and more held layers by 0.04 eV (3.5%), where the percentages are of those energies' mean size. The film is taken to be this form of the crystal, though it may grow in another, or be amorphous.", "method": "Plane-wave PAW DFT in our DFT code. rev-vdW-DF2 made the structures and vibrations, from starts that learned potentials proposed, and r²SCAN+rVV10, optB88-vdW and RPBE are single points on those structures. optB88-vdW is close kin to rev-vdW-DF2, so their agreement shows little. RPBE has no dispersion, so it binds large fragments too weakly, to the slab and to each other. A star marks what is adsorbed. Energies are electronic, with no zero-point energy unless they say so. PET-MAD ran with D3 dispersion. The slab is Ti24Si48, with its lowest 30 atoms held, in a cell of 1.36 nm² by 25 Å, with a dipole correction. Its k-mesh is 2×2 shifted for structures and 3×3 for energies, which are extrapolated from a Gaussian smearing of 0.2 eV. Each energy had a search for lower electronic states. rev-vdW-DF2's also tested for a magnet, and the other methods have spin only where it found one. In a bond or a structure the slab's atoms are marked (s) and the layer's (l), and z is from the slab's highest atom under the layer alone. Atoms count as bonded within 1.22 times the sum of their covalent radii plus 0.1 Å, and hollows of different stacking aren't told apart. Wavenumbers are with the slab held still, so by the reduced mass the stretch of a bond to one of its atoms is too low, by up to about half where that atom is much the lighter. The layer is held still too, so the stretch of a heavy atom's bond to one of its light atoms can be several times too low. The layer's copies are spectators, and whatever the equation names is added to them. Every structure has that same count, which stay whole on the slab but are arranged anew, and its energy is taken against the layer alone, as its own search arranged it, which needn't be the lowest way. What is added can squeeze the spectators into the rest of a small cell, which can cost more than on a wide face at this coverage. Only a metal atom that is added, bare or in a complex, may bond to spectators, and not if one of its ligands is their like. Any other bond to one counts as another species, and so as another step. Whether such a layer would form, or last at a process's temperature, isn't tested here.", "the_layer_alone_in_rev-vdW-DF2": {"copies_by_their_bonds": {"I to 1 Si and 1 Ti": 6, "I to 1 Si": 2}}, "known_errors": ["Against 9 binding energies of H, O and small molecules on Ru, Rh and Ir, derived from measurements, the mean absolute error was 0.33 eV (29% of the mean size) in rev-vdW-DF2, 0.49 (43%) in r²SCAN+rVV10, 0.33 (29%) in optB88-vdW and 0.29 (25%) in RPBE. In rev-vdW-DF2, all of them were too strong. RPBE's error is mostly that of NH₃ and two alkanes, which it binds too weakly or not at all. In rev-vdW-DF2, 7 differences between them of over 0.2 eV (0.61 on average) were 25% off, and 100% had the right sign. So rev-vdW-DF2 missed our pass mark (0.2 eV and 25%, with differences under 50% off and 85% right in sign). Trends between faces are barely tested. No measured case had a halogen, a precursor or a large ligand, or was on Mo or a compound.", "That check is of clean faces. Among spectators only two values were checked, water's binding among O on Ru and CO's barrier to burning among O on Rh (with 0.44 of a layer, against the measured 0.5), and the mean absolute error was 0.18 eV (20% of the mean size) in rev-vdW-DF2, 0.33 (37%) in r²SCAN+rVV10, 0.18 (21%) in optB88-vdW and 0.27 (30%) in RPBE. These are too few for a pass.", "A lower arrangement may exist. A fragment that is no step's reactant has seldom had such a start.", "Of 161 random states and tops on covered faces, a search twice as long from another seed found one lower by over 0.1 eV for 29 (18%), by 1.12 eV at most, and only a higher one for 25. It found one for 1 of the 2 that had none.", "In 14 random cases with no spin in the narrower cells, VASP's r²SCAN+rVV10 gave the saddles' heights over their two ends within 0.008 eV of this program's on average (1.0% of their mean size), and 0.04 eV at worst."], "search": "The learned potential PET-MAD relaxed 124 starts, and then 96 changes to the lowest. Some were set aside, as a spectator rose out of contact with the slab (24 starts); it bonded to a spectator (20 starts); it broke up (3 starts); two spectators came within bonding distance (3 starts); one of the slab's atoms left its site (2 starts). Another learned potential relaxed the lowest again. DFT relaxed 4 of the proposed structures.", "reaction": "2 HCl(g) + SiH4(g) → SiHCl2* + 2.5 H2(g)", "its_energy_eV": {"covered": {"rev-vdW-DF2": -1.6, "r²SCAN+rVV10": -1.58, "optB88-vdW": -1.67, "RPBE": -0.21, "range": "1.46 eV, 115% of their mean size (0.09 eV without RPBE)", "signs": "agree"}, "clean": {"rev-vdW-DF2": -2.3, "r²SCAN+rVV10": -2.29, "optB88-vdW": -2.34, "RPBE": -1.38}}, "rise_from_the_clean_face_eV": {"rev-vdW-DF2": 0.7, "r²SCAN+rVV10": 0.72, "optB88-vdW": 0.68, "RPBE": 1.17, "range": "0.49 eV, 60% of their mean size (0.04 eV without RPBE)", "signs": "agree"}, "in_rev-vdW-DF2": {"bonded": "Si to 1 Si", "bonded_on_the_clean_face": "Si to 1 Ti", "bonds_to_the_slab_Å": {"Si2–Si(s)": [2.42]}, "own_bonds_Å": {"Cl1–Si2": 2.08, "Si2–H3": 1.49, "Si2–Cl4": 2.07}, "bader_charge_e": -0.13, "bader_charges_e": {"Cl1": -0.74, "Si2": 1.98, "H3": -0.63, "Cl4": -0.74}, "work_function_eV": {"the_layer_alone": 4.99, "with_it": 5.07}, "wavenumbers_cm-1": "45 62 72 88 100 190 253 479 520 713 740 2151", "to_the_nearest_spectators_Å": ["H3–I(l) 3.30", "H3–I(l) 3.40", "Cl4–I(l) 3.53"], "structure_Å": "Cl1 0.00 0.00 3.26; Si2 -1.45 0.82 2.02; H3 -1.21 2.29 2.02; Cl4 -3.25 0.52 2.99; Si(s) -1.57 -0.02 -0.24; I(l) 0.39 5.15 2.48; I(l) -3.42 4.84 1.59; I(l) -6.42 1.16 1.56"}, "doubts": ["Some of these results are doubtful; see the notes after them."], "notes_on_the_results": {"doubts": ["SiHCl2*, with the layer, moves an atom of the slab by about 0.95 Å, so it doesn't simply lie on the face as that was cut.", "In rev-vdW-DF2 1 of 4 starts of SiHCl2* didn't stay as they were. The lowest of those bonded to a spectator, or changed or pushed off one, 0.26 eV above the given state."]}, "run_times": ["a search for a fragment's layers with the learned potential PET-MAD (90 atoms): 1,979 s on 16 vCPUs (AMD EPYC).", "anneals by molecular dynamics, and relaxations with a learned potential, and not DFT (80 atoms): 102 s on one shared H100.", "relaxations with a learned potential, and not DFT, 2 runs (80 to 84 atoms): 1 s each on one shared H100.", "rev-vdW-DF2 relaxation of a slab in our DFT code, 9 runs (80 to 84 atoms): 59 to 237 s each on 16 vCPUs (AMD EPYC, Intel Xeon).", "rev-vdW-DF2 single point on a slab in our DFT code, with a search for lower electronic states, 4 runs (80 to 84 atoms): 37 to 368 s each on 16 vCPUs (AMD EPYC).", "a search for a fragment's poses with the learned potential PET-MAD (76 atoms): 441 s on 16 vCPUs (AMD EPYC).", "a search for a fragment's poses among spectators with the learned potential PET-MAD (84 atoms): 514 s on 16 vCPUs (Intel Xeon).", "r²SCAN+rVV10 single point on a slab in our DFT code, with a search for lower electronic states, 2 runs (80 to 84 atoms): 123 to 381 s each on 16 vCPUs (AMD EPYC, Intel Xeon).", "optB88-vdW single point on a slab in our DFT code, with a search for lower electronic states, 2 runs (80 to 84 atoms): 45 to 53 s each on 16 vCPUs (AMD EPYC).", "RPBE single point on a slab in our DFT code, with a search for lower electronic states, 2 runs (80 to 84 atoms): 40 to 82 s each on 16 vCPUs (Intel Xeon).", "rev-vdW-DF2 force constants of an adsorbate by finite differences in our DFT code (84 atoms): 455 s on 16 vCPUs (Intel Xeon)."]}